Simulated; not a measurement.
{"formula": "RbSmO2", "space_group": "R-3m", "property": "point defect", "of": {"defect": "Ba on Rb's site"}, "method": {"name": "r²SCAN supercell at one k-point, searched from several starting structures in PBEsol, corrected for its size, and set against HSE06's band edges", "program": "VASP 6.6.1, with our DFT code for the band edges and the permittivity, and pydefect 0.10.1 for the correction"}, "notes": ["Charges from +1 to −3 were calculated, in a supercell of 48 atoms whose images lie 9.9 Å apart. There, at one mean-value k-point, away from Γ, VASP relaxed 20 defect structures with PBEsol, and then, with r²SCAN, the best at each charge that the defect held. A relaxation stops, often at its first step in the second functional, once it is predicted to gain under 4 meV more in the first or 8 meV in the second, and that gain is counted. One that runs out of steps may have up to 50 meV left. The size correction (after Kumagai and Oba) uses a static permittivity of 10.3 to 19.0 by axis.", "Aligned by the mean electrostatic potential, HSE06's valence-band top lies 0.72 eV below r²SCAN's, and its conduction-band bottom 0.28 eV above r²SCAN's, whose gap is 3.93 eV with the supercell's settings. The 4f electrons of Sm are held in the core, so any band edge, level or trapping that they would bring is left out. Unless it is said below, a deep level stays put while those edges move, so its depth changes by that edge's shift.", "The remaining notes are on the crystal's structure and ground state.", "Sm is calculated as trivalent, with its 4f electrons held in the core, so their moment and levels are left out. Its PAW file is pslibrary's, regenerated with an added f projector that was set by agreement with VASP.", "Sm's empty 4f level may really lie below the conduction band, and narrow the gap.", "The gap in r²SCAN is usually too narrow, unless a real 4f level lies inside it."], "caution": "Some of these results are doubtful; see the notes after them.", "structure": {"cell": {"a": 3.582, "c": 19.619}, "sites": [["Rb", "3a", 0, 0, 0], ["Sm", "3b", 0, 0, 0.5], ["O", "6c", 0, 0, 0.2267]], "relaxed_in": "r²SCAN", "starting_structure": "a measured one from the Crystallography Open Database"}, "values": {"host_band_gap_eV": 4.93, "stable_charges": [1, 0], "further_charges_may_be_stable": true, "transition_levels": [{"charges": "+1/0", "above_valence_band_eV": null, "below_conduction_band_eV": null}], "formation_energy_with_fermi_level_at_valence_band_top_eV": {"+1": -2.86, "0": null}, "formation_energy_with_fermi_level_in_mid_gap_eV": -0.4, "growth_for_these_energies": {"favours_the_defect": "most", "chemical_potentials_from_elements_at_0_K_eV": {"Ba": -1.46, "Rb": 0.0}, "in_equilibrium_with": ["elemental Rb", "solid BaSm₂O₄ from the Materials Project"]}, "unpaired_electrons": {"+1": 0, "0": 1}}, "ground_state": {"method": "r²SCAN", "program": "our DFT code", "energy_above_hull_meV_per_atom": 0, "magnetic_order_without_4f_moments": "none"}, "notes_on_the_results": {"notes": ["It isn't known whether the defect can turn negative.", "At a charge of +1, it has 6 O at 2.80 Å and 6 Rb at 3.64 to 3.67 Å, where Rb had 6 O at 2.94 Å and 6 Rb at 3.58 Å. At a charge of 0 the defect has the localised electron. 37% of its orbital is on one Ba. The Ba's 6 bonds to O, of 2.80 Å, lengthen by between 0.06 and 0.13 Å.", "The following capture's numbers are only for information, and aren't settled, since the energy of one of its two charges isn't. At a charge of 0 the defect can capture a hole from the valence-band top, which frees 4.40 eV. The atoms then move, by 2.3 amu^½ Å in mass-weighted distance, and give 0.89 eV to phonons, so the emission peaks at 3.51 eV. Of that relaxation, 0.45 eV is the correction for the cell's size, mostly for the ions' polarisation beyond it. The motion and its forces are only those within the cell. By the forces that set off that motion, the phonons' mean energy is 42 meV, and so the Huang–Rhys factor is 21. That makes the band 0.46 eV wide at half its height in the cold, and 0.56 eV at 300 K. The two states' parabolas cross 3.5 eV up, which is the classical barrier to capture without light. Any error in HSE06's gap passes into these energies.", "At a charge of −1 the extra electrons spread widely from each of the search's usual starting structures that settled in PBEsol, whose conduction band lies too low. So four distorted starting structures were relaxed again at a k-point where that band lies 0.27 eV higher. The lowest structure that kept those electrons localised gave no such state back at the usual k-point, with its atoms held. A DX centre isn't ruled out.", "At a charge of 0 the electron is loosely trapped. In our tests such ones came out up to 1.1 eV deeper than in HSE06, so that charge's energy and levels aren't settled.", "These numbers aren't settled, and are only for information. With the Fermi level at the valence-band top, the formation energy came out at 1.54 eV at a charge of 0. A localised carrier's energy is from an orbital of the distorted cell without it, and moves with its band edge from r²SCAN to HSE06. Counted from the valence-band top, the runs put the level (+1/0) at 4.40 eV.", "O₂ is taken as no richer than at 1000 K and 1 bar, and all else is at 0 K. With the Fermi level less than 2.86 eV above the valence-band top its energy is below zero, so it would form until it had pushed the Fermi level back.", "Only the nearest neighbours are listed, so longer bonds may be left out. HSE06 often makes so wide a gap too narrow, by a few tenths of an eV or, in the widest, by over 2 eV, so levels may lie further from one edge or both than is given, and one just inside the true gap may be missed. The edges' error also passes into the formation energies of charged states, and of those with a shallow or localised carrier.", "Another form of this crystal is 1 meV per atom lower, so this one may be unstable to a distortion that this supercell can't hold."], "on_the_method": {"known_error": "Twenty donors' levels were 0.15 eV from measured ones on average, but the seven deeper than 0.1 eV were 0.4 off and the worst 1.4; formation energies were 0.5 eV off for Schottky and Frenkel pairs, nearly all in halides, and a like calculation of neutral oxygen vacancies was 0.8 eV off."}}, "run_times": {"this_property": ["Our DFT code, r²SCAN single point (4 atoms, 196 k-points): 5 s on 4 vCPUs (Intel Xeon).", "Our DFT code, HSE06 single point with band energies (4 atoms, 81 k-points, bands at 3 k-points): 22 s on 16 vCPUs (Intel Xeon).", "Our DFT code, r²SCAN single point with band energies (4 atoms, 256 k-points, bands at 4 k-points): 4 s on 4 vCPUs (Intel Xeon).", "Our DFT code, r²SCAN DFPT Γ-point phonons, permittivity and Born charges with their ground state (4 atoms, 196 k-points, 256-point k-mesh for the field's response in a reduced basis, 672-point k-mesh for the sum of the electric susceptibility): 3.6 min on 4 vCPUs (Intel Xeon).", "pydefect, finite-size charge corrections, 33 runs: 2 s each on 4 vCPUs (Intel Xeon), summing to 66 s.", "Its runs, timed or not, include those on the perfect crystal, and any on an element, but not those behind its hull of competing phases."]}}